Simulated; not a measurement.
{"formula": "LiSb3O4I2", "space_group": "Amm2", "property": "relaxed structure and formation energy", "method": {"name": "r²SCAN", "program": "our DFT code", "known_error": "On oxides and halides in our tests, it missed measured formation enthalpies by 0.07 eV per atom and volumes by 1% on average. Its competing phases and elements may have used any of our builds. Put on one zero, their energies agreed within 0.13 meV per atom in nine of ten, but about one magnetic run in fifty ended in another state."}, "notes": ["A learned potential took the relaxation's first steps, and DFT finished it. No distortion of lower symmetry was looked for, except any that an order of spins or orbitals brings, so the crystal may be unstable against one.", "The values with spin–orbit coupling rest on a further run, with no atom moved. All the others leave it out. In our tests on six compounds, our DFT code and VASP differed by 0.01 eV per atom on average in the coupling's effect on the formation energy.", "The hull is built from a list of measured and predicted phases of these elements, in the same method. Most of those were relaxed by a learned potential and then loosely by DFT, which in a few left the potential's cell as it was.", "A label such as Sb1 counts that element's sites, in the structure's order.", "The formation energy is relative to bcc Li, rhombohedral Sb, O₂ molecules and solid I₂.", "Our list of phases has no other structure of this formula, so none was compared.", "The gap in r²SCAN is typically 20 to 30% too narrow, by our tests.", "With spin–orbit coupling a gap in r²SCAN is usually too narrow, so it needn't be nearer the real one than the gap without."], "structure": {"cell": {"a": 5.427, "b": 5.447, "c": 13.203}, "sites": [["Li", "2a", 0, 0, 0], ["Sb", "2a", 0, 0, 0.3638], ["Sb", "2b", 0.5, 0, 0.5259], ["Sb", "2b", 0.5, 0, 0.8654], ["O", "8f", 0.2572, 0.2416, 0.4445], ["I", "2a", 0, 0, 0.7069], ["I", "2b", 0.5, 0, 0.1923]], "relaxed_in": "r²SCAN", "before_relaxation": {"source": "a calculated one, made by putting other elements into a structure from the Materials Project or the Crystallography Open Database and relaxing it with the learned potential PET-OMat", "space_group": "Amm2", "cell": {"a": 5.46, "b": 5.476, "c": 13.276}, "sites": [["Li", "2a", 0, 0, 0], ["Sb", "2a", 0, 0, 0.3634], ["Sb", "2b", 0.5, 0, 0.5273], ["Sb", "2b", 0.5, 0, 0.8648], ["O", "8f", 0.256, 0.2431, 0.4457], ["I", "2a", 0, 0, 0.7064], ["I", "2b", 0.5, 0, 0.1958]]}}, "values": {"formation_energy_eV_per_atom": -1.245, "energy_above_hull_meV_per_atom": 62, "cohesive_energy_eV_per_atom": 3.55, "band_gap_eV": 1.71, "gap_is_direct": false, "least_direct_gap_eV": 2.29, "density_g_per_cm3": 5.87, "volume_Å3_per_atom": 19.51, "magnetic_order": "none", "formation_energy_with_spin_orbit_eV_per_atom": -1.228, "band_gap_with_spin_orbit_eV": 1.49, "least_direct_gap_with_spin_orbit_eV": 1.89, "dimensions_of_bonding": 3, "is_polar": true, "nearest_neighbours_Å": {"Li–O": 2.11, "Sb–O": 2.15, "Sb–I": 3.42}, "neighbours": {"Li": "4 O at 2.11 Å [LiO₄, all to one side, with angles of 83, 84 and 139°]", "Sb1 and Sb3": "4 O at 2.19 Å, 2 Li at 3.24 to 3.26 Å, 4 I at 3.42 to 3.55 Å and 2 Sb at 3.45 to 3.46 Å", "Sb2": "4 O at 2.15 Å, 4 Sb (2 at 3.45 and 2 at 3.46 Å) and 4 I (2 at 3.50 and 2 at 3.62 Å)", "O": "1 Li at 2.11 Å and 3 Sb (1 at 2.15 and 2 at 2.19 Å)", "I1": "6 Sb (2 at 3.42, 2 at 3.43 and 2 at 3.62 Å)", "I2": "6 Sb (2 at 3.50, 2 at 3.53 and 2 at 3.55 Å)"}, "lowest_mixture_of_other_formulas": [{"formula": "LiSb2O3I", "space_group": "P321", "share_of_atoms": 0.7, "formation_energy_eV_per_atom": -1.453, "structure_is_from": "our own calculations"}, {"formula": "Sb3O4I", "space_group": "Pna2_1", "share_of_atoms": 0.2, "formation_energy_eV_per_atom": -1.258, "structure_is_from": "the Materials Project"}, {"formula": "SbI3", "space_group": "R-3", "share_of_atoms": 0.1, "formation_energy_eV_per_atom": -0.385, "structure_is_from": "the Materials Project"}], "energy_above_that_mixture_meV_per_atom": 62}, "notes_on_the_results": {"notes": ["Through its 4 O, Li shares edges with 4 Sb, and corners with 4 Sb. Through its 4 O and 4 I, Sb1 shares faces with 4 Sb, edges with 2 Li and 6 Sb, and corners with 4 Sb. Through its 4 O and 4 I, Sb2 shares a face with 1 Sb, edges with 8 Sb, and corners with 4 Li and 8 Sb. Through its 4 O and 4 I, Sb3 shares faces with 5 Sb, edges with 2 Li and 2 Sb, and corners with 8 Sb.", "No moments survive from a start with parallel spins.", "The band gap is indirect, from the zone-boundary point k = (0.5, 0.5, 0.5) to a point near k = (0.04, 0, 1). The least direct gap lies at a point near k = (0.04, 0, 1). Here k is in the reciprocal axes of the conventional cell."]}, "run_times": {"relaxation_and_ground_state": ["The learned potential PET-MAD, first guess at the structure, which DFT may not use (10 atoms): 10 s on 4 vCPUs (AMD EPYC).", "Our DFT code, r²SCAN single point, 2 runs (10 atoms): 10 s (36 k-points) and 21 s (75 k-points, spin-polarised) on 4 vCPUs (Intel Xeon).", "Our DFT code, r²SCAN relaxation (10 atoms, 75 k-points, 8 steps): 25 s on 4 vCPUs (Intel Xeon).", "Our DFT code, r²SCAN relaxation (10 atoms, 200 k-points, 2 steps): 13 s on 16 vCPUs (Intel Xeon).", "Our DFT code, r²SCAN single point with band energies, 5 runs (10 atoms, 75 k-points): from 14 s (bands at 9 k-points) to 29 s (bands at 59 k-points) on 4 vCPUs (Intel Xeon), summing to 89 s.", "Our DFT code, r²SCAN+SOC single point with band energies, 2 runs (10 atoms, 36 k-points): 9 s (bands at 11 k-points) and 11 s (with a search for the band edges over many further k-points) on 16 vCPUs (Intel Xeon).", "Together these used 19 vCPU-minutes."]}}